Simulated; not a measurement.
{"formula": "TaFeCoGa", "space_group": "F-43m", "property": "Bader charges", "method": {"name": "r²SCAN, with Bader's analysis of the density", "program": "our DFT code", "known_error": "In our tests on over 100 crystals, our DFT code's and VASP's mean charges of an element differed by 0.01 e in the median, and by about 0.3 e at most, in perchlorates, where our DFT code's match a calculation with all the electrons."}, "notes": ["A Bader charge is not an oxidation state: in a salt it's usually smaller, and in an alloy it also counts how the atoms share the space.", "Our own script averages the atoms' charges, and gives any maximum of the density on a bond between two like atoms of a non-metal or metalloid to those atoms.", "Electrons between the atoms, as in an electride, count as an atom's unless the density has a maximum there.", "The values leave out spin–orbit coupling.", "The remaining notes are on the crystal's structure and ground state.", "r²SCAN puts the magnetic metals Cr, Fe and Co too low in energy beside many of their compounds, so one that has been made can seem unstable, most of all where that element is among its competing phases.", "r²SCAN can give a metal moments that are too large, or that the real one lacks, and can choose the wrong order."], "caution": "The crystal's structure or ground state is in some doubt; see the notes after the results.", "structure": {"cell": {"a": 5.929}, "sites": [["Ta", "4a", 0, 0, 0], ["Fe", "4c", 0.25, 0.25, 0.25], ["Co", "4d", 0.75, 0.75, 0.75], ["Ga", "4b", 0.5, 0.5, 0.5]], "relaxed_in": "r²SCAN", "starting_structure": "a calculated one from the Open Quantum Materials Database"}, "values": {"mean_charges_e": {"Ta": 1.03, "Fe": -0.46, "Co": -0.57, "Ga": 0.0}, "mean_basin_volumes_Å3": {"Ta": 13.7, "Fe": 12.7, "Co": 12.8, "Ga": 12.8}}, "ground_state": {"method": "r²SCAN", "program": "our DFT code", "energy_above_hull_meV_per_atom": 30, "magnetic_order": "antiferromagnetic"}, "notes_on_the_results": {"notes": ["The remaining notes are on the crystal's structure and ground state.", "In its magnetic order, a distortion strains the crystal by up to 2.6%, which is averaged out in the structure that is given."]}, "run_times": {"this_property": ["Our DFT code, r²SCAN single point with Bader charges (16 atoms, 432 k-points, spin-polarised): 74 s on 16 vCPUs (AMD EPYC)."]}}